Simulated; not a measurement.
{"formula": "SrMnOSe", "space_group": "P2_1/m", "property": "refractive index and optical absorption", "method": {"name": "r²SCAN by independent particles, moved to HSE06's gap, without excitons, local fields, phonons or spin–orbit coupling", "program": "dft", "known_error": "We have no test on magnets, and in our tests on 54 other crystals with direct gaps over 1.2 eV, it missed the refractive index measured below the gap by 3% on average."}, "notes": ["In a magnet one shift for all transitions is crude, and those within an ion's own shell, which colour many such crystals, are missing.", "The onsets share the error of HSE06's gap. In our tests on 44 magnetic insulators of 3d metals, HSE06 missed the measured gap, mostly an edge of absorption, by 0.7 eV on average, and was usually too wide.", "The remaining notes are on the crystal's structure and ground state.", "r²SCAN can choose the wrong magnetic order, or give one to a crystal that really has none."], "caution": "The crystal's structure or ground state is in some doubt; see the notes after the results.", "structure": {"cell": {"a": 6.951, "b": 4.144, "c": 7.058, "beta": 118.63}, "sites": [["Sr", "2e", 0.1257, 0.25, 0.3666], ["Mn", "2e", 0.5602, 0.25, 0.1704], ["O", "2e", 0.8167, 0.25, 0.4401], ["Se", "2e", 0.6797, 0.25, 0.8797]], "relaxed_in": "r²SCAN", "starting_structure": "a calculated one from the Open Quantum Materials Database"}, "values": {"refractive_index_at_long_wavelengths": 2.12, "electronic_permittivity": 4.51, "refractive_index_at_589_nm": 2.23, "refractive_index_at_589_nm_by_polarisation": {"at 56° from a": 2.15, "at 27° from c": 2.24, "along b": 2.29}, "birefringence_at_long_wavelengths": 0.112, "birefringence_at_589_nm": 0.145, "abbe_number": 13, "onset_of_direct_absorption_at_1_per_μm_eV": 3.08, "onset_above_band_gap_eV": 0.11, "onset_of_direct_absorption_at_10_per_μm_eV": 3.55, "direct_absorption_at_589_nm_per_μm": 0, "efficiency_of_an_ideal_solar_cell_0.5_μm_thick_by_direct_absorption_percent": 3.8}, "ground_state": {"method": "r²SCAN", "program": "dft", "energy_above_hull_meV_per_atom": 70, "magnetic_order": "antiferromagnetic"}, "notes_on_the_results": {"notes": ["Every transition is moved up by 0.93 eV, which makes the least direct gap 2.98 eV, as in HSE06. That is also its band gap, to within 0.02 eV.", "The transition across r²SCAN's least direct gap, at Γ, is weak: its Kane energy 2|p|²/m is 0.71 eV, as a mean over polarisations. The first transition at that point whose mean Kane energy is 1 eV or more lies 0.11 eV higher.", "Some polarisation reaches 1 per μm at 3.00 eV, and at 3.33 eV all of them do, a spread of 0.33 eV. The first polarisation lies at 41° from a and the last at 18° from c, 60° apart.", "Up to 10 eV, the mean ε₂, smoothed, has peaks of 2.9 at 4.0 eV, 5.0 at 5.5 eV, 4.9 at 6.1 eV and 5.4 at 7.8 eV.", "Sunlight (AM1.5G) offers 2.0 mA/cm² above the band gap of 2.97 eV, of which a film 500 nm thick on a mirror, with no reflection at its front, absorbs 1.6. With only the radiative loss of a perfect absorber with that gap, a film's efficiency would be 3.8%.", "The remaining notes are on the crystal's structure and ground state.", "The crystal's relaxation began in space group P4/nmm with 8 atoms in the primitive cell, and didn't keep that symmetry.", "Without a U, the gap in r²SCAN of a compound with moments on an open d shell can be several times too narrow."]}, "run_times": {"this_property": ["HSE06 single point with band energies (8 atoms, 45 k-points, bands at 8 k-points, spin-polarised): 51 s on 16 vCPUs (AMD EPYC).", "r²SCAN single point with independent-particle optics, 2 runs (8 atoms, 210 k-points, spin-polarised): 33 s (1 k-point for the optics, 34 empty bands) and 2.7 min (54 empty bands) on 16 vCPUs (AMD EPYC).", "Together these used 66 vCPU-minutes."]}}